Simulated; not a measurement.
{"formula": "MnPS3", "space_group": "C2/m", "property": "the band gap in LAK, TASK, mTASK or HLE17, semilocal stand-ins for a hybrid", "method": {"name": "a meta-GGA made for gaps, starting from the crystal as relaxed in r²SCAN+rVV10", "program": "VASP 6.6.1", "settings": {"functional": "LAK"}, "run_in": "LAK", "in_general": "Each meta-GGA is self-consistent on the ground state's structure and magnetic order, without spin–orbit coupling. Against measured gaps, our mean signed errors for s–p semiconductors and for insulators over 4.5 eV were: TASK +0.1 and −0.5 eV, mTASK +0.4 and +0.5, LAK −0.2 and −2.4, HLE17 −0.3 and −1.7, and r²SCAN −0.6 and −2.5. All were low for oxides with empty d shells, and TASK averaged −0.7 in oxides and fluorides. VASP gives the levels, and our own scripts find the band edges. Any check in GPAW calls Libxc through a wrapper of our own for LAK and HLE17, and makes some of its PAW files afresh."}, "values": {"band_gap_in_LAK_in_eV": 2.16, "excess_of_the_least_direct_gap_over_the_band_gap_in_LAK_in_eV": 0.06}, "structure": {"cell": {"a": 6.03, "b": 10.45, "c": 6.781, "beta": 107.02}, "sites": [["Mn", "4g", 0, 0.1673, 0], ["P", "4i", 0.4438, 0, 0.8305], ["S", "4i", 0.2558, 0, 0.248], ["S", "8j", 0.2449, 0.3373, 0.2497]], "relaxed_in": "r²SCAN+rVV10", "starting_structure": "a calculated one from the Materials Project"}, "notes_on_the_results": {"notes": ["Band gap in LAK, by VASP, on the structure and in the magnetic order that r²SCAN+rVV10 gave: 2.16 eV, indirect, from a point near k = (0.39, 1, −0.31) to a point near k = (0.65, 0, −0.39). The least direct gap is 2.22 eV, at a point near k = (0.34, 1, −0.34). Here k is in the reciprocal axes of the conventional cell.", "Band gap in r²SCAN+rVV10 itself, by our DFT code in the ground state: 1.88 eV, indirect, from a point near k = (0.4, 1, −0.31) to a point near k = (0.65, 0, −0.39).", "Moments within atomic spheres in LAK: Mn 4.37 μB (r²SCAN+rVV10 has 4.33)."]}, "run_times": {"this_calculation": ["VASP, LAK ground state and band-edge search, including its r²SCAN start (10 atoms, 48 k-points, spin-polarised): 8.5 min on 16 vCPUs (Intel Xeon)."]}}